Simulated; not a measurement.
{"formula": "GaAl7N8", "space_group": "Cm", "property": "point defect", "of": {"defect": "interstitial N"}, "method": {"name": "HSE06 supercell at one k-point, with the atoms relaxed from where r²SCAN left them after a search in PBEsol, and corrected for its size, with r²SCAN's changes of energy in a larger supercell of 128 atoms", "program": "VASP 6.6.1, with our DFT code for the band gap and the permittivities, and pydefect 0.10.1 for the correction", "known_error": "This sort of defect wasn't checked systematically, but donors' levels deeper than 0.1 eV were 0.3 eV from measured ones on average, and anion vacancies' 0.5 eV; those tests had no larger supercell and no relaxation in the hybrid."}, "notes": ["Charges from +3 to −3 were calculated, in a supercell of 64 atoms whose images lie 9.6 Å apart. There, at one mean-value k-point, away from Γ, VASP relaxed 81 defect structures with PBEsol, and then, with r²SCAN, the best at each charge that the defect held. A relaxation stops, often at its first step in the second functional, once it is predicted to gain under 4 meV more in the first or 8 meV in the second, and that gain is counted. One that runs out of steps may have up to 50 meV left. The size correction (after Kumagai and Oba) uses a static permittivity of 7.9 to 9.2 by axis.", "Each charge's spin was chosen in PBEsol, at a k-point that splits degenerate levels, so a higher one may be the true one. Only its likeliest places were calculated, so a lower one may have been missed. Only the nearest neighbours are listed, so longer bonds may be left out.", "The remaining notes are on the crystal's structure and ground state.", "The gap in r²SCAN is typically 20 to 30% too narrow, by our tests."], "caution": "Some of these results are doubtful; see the notes after them.", "values": {"host_band_gap_eV": 5.23, "stable_charges": null, "transition_levels": [{"charges": "+2/+1", "above_valence_band_eV": null, "below_conduction_band_eV": null}, {"charges": "+1/0", "above_valence_band_eV": null, "below_conduction_band_eV": null}, {"charges": "0/-1", "above_valence_band_eV": null, "below_conduction_band_eV": null}, {"charges": "-1/-3", "above_valence_band_eV": 5.06, "below_conduction_band_eV": 0.17}]}, "structure": {"cell": {"a": 10.018, "b": 6.231, "c": 7.364, "beta": 132.88}, "sites": [["Ga", "2a", 0, 0, 0], ["Al", "2a", 0.0854, 0, 0.6667], ["Al", "2a", 0.5012, 0, 0.0005], ["Al", "2a", 0.5827, 0, 0.666], ["Al", "4b", 0.2511, 0.2502, 0.5007], ["Al", "4b", 0.3348, 0.2494, 0.1681], ["N", "2a", 0.3109, 0, 0.0007], ["N", "2a", 0.3929, 0, 0.6667], ["N", "2a", 0.8053, 0, 1], ["N", "2a", 0.8928, 0, 0.6602], ["N", "4b", 0.0613, 0.2506, 0.5007], ["N", "4b", 0.1471, 0.2547, 0.1709]], "relaxed_in": "r²SCAN", "starting_structure": "an ordered model of a disordered alloy, made by putting other elements into a structure from the Materials Project or the Crystallography Open Database and relaxing it with the learned potential PET-OMat"}, "ground_state": {"method": "r²SCAN", "program": "our DFT code", "energy_above_hull_meV_per_atom": 3, "magnetic_order": "none"}, "notes_on_the_results": {"notes": ["VASP then relaxed the perfect cell and seven of the defect's structures in HSE06, on the same lattice. The perfect cell's atoms moved by up to 0.01 Å, which gained 0.01 eV, and the defect's structures were given the same moves beforehand. The valence-band top is the perfect cell's highest level, moved by r²SCAN's step from its k-point to the true top, and the gap of 5.2 eV is HSE06's by our DFT code.", "The study in r²SCAN has these doubts. A separate search, for the crystal's doping limits, found this defect lower in the first supercell, with a formation energy at the valence-band top of 3.60 eV at a charge of +1. So which charges are stable isn't settled, nor is any level or energy that this undercuts. The hybrid started only from its structures, so a level beside a charge of +2, +1 and 0 isn't settled here either.", "With r²SCAN, VASP also relaxed the states that are stable or nearly so in a larger supercell, of 128 atoms whose images lie 11.8 Å apart, and corrected them likewise. That changed their energies by +0.01 eV at +3, −0.11 eV at +2, −0.02 eV at +1, +0.05 eV at 0, +0.13 eV at −1, +0.37 eV at −2 and +0.49 eV at −3. HSE06 wasn't run in that cell, and its energies at those charges are given the same changes. A still larger cell might move a level by up to as much again, either way.", "As the Fermi level rises through the gap, the defect's charge seems to go from +2 to +1, then 0, then −1, then −3. (+2/+1) isn't settled, and came out 0.93 eV above the valence-band top and 4.30 eV below the conduction-band bottom. (+1/0) isn't settled, and came out 1.85 eV above the valence-band top and 3.38 eV below the conduction-band bottom. (0/−1) isn't settled, and came out 2.67 eV above the valence-band top and 2.56 eV below the conduction-band bottom. (−1/−3) lies 5.06 eV above the valence-band top and 0.17 eV below the conduction-band bottom. It takes more than one electron at once (negative U), and there the charge −2 lies 0.96 eV higher.", "Counting from the valence-band top, the study from r²SCAN's energies, in the same gap, has (+2/+1) at 1.00 eV; (+1/0) at 1.93 eV; (0/−1) at 2.74 eV; (−1/−3) at 5.08 eV. Not all of that study's levels are settled.", "At a charge of −3, it has 4 Al at 1.78 to 2.06 Å and 1 Ga at 2.08 Å, and one N atom has moved 1.0 Å away from it. At a charge of −1, it has 1 N at 1.52 Å and 1 Al at 1.77 Å, and one N atom has moved 0.8 Å away from it. At a charge of 0, with one unpaired electron and 83% of the atoms' spin on two N, it has 1 N at 1.37 Å, and one N atom has moved 0.7 Å away from it. At a charge of +1, with two unpaired electrons and 84% of the atoms' spin on two N, it has 1 N at 1.27 Å. At a charge of +2, with one unpaired electron and 84% of the atoms' spin on two N, it has 1 N at 1.19 Å.", "At a charge of +3 it can rearrange, but the best such structure that was found misses being stable by 0.49 eV where it comes nearest: it has 1 N at 1.13 Å.", "The defect's own relaxation in HSE06 gained 0.10 eV at +3, 0.04 eV at +2, 0.02 eV at +1, 0.03 eV at 0, 0.01 eV at −1, 0.01 eV at −2 and 0.01 eV at −3.", "The following capture's numbers are only for information, and aren't settled, since its level isn't. At a charge of −1 the defect can capture a hole from the valence-band top, which frees 2.67 eV. The atoms then move, by 1.2 amu^½ Å in mass-weighted distance, and give 1.14 eV to phonons, so the emission peaks at 1.53 eV. Of that relaxation, 0.25 eV is the correction for the cell's size, mostly for the ions' polarisation beyond it. The motion and its forces are only those within the cell. By the forces that set off that motion, the phonons' mean energy is 88 meV, and so the Huang–Rhys factor is 13. That makes the band 0.75 eV wide at half its height in the cold, and 0.77 eV at 300 K. The two states' parabolas cross 0.51 eV up, which is the classical barrier to capture without light. Any error in HSE06's gap passes into these energies.", "That near the conduction-band bottom, and at so high a charge, (−1/−3) may not lie in the gap at all, given the error of the correction for the cell's size.", "HSE06 often makes so wide a gap too narrow, by a few tenths of an eV or, in the widest, by over 2 eV, so levels may lie further from one edge or both than is given, and one just inside the true gap may be missed."]}, "run_times": {"this_property": ["Our DFT code, r²SCAN single point (16 atoms, 63 k-points): 11 s on 4 vCPUs (Intel Xeon Platinum 8259CL).", "Our DFT code, HSE06 single point (16 atoms, 32 k-points): 27 s on 16 vCPUs (Intel Xeon).", "Our DFT code, r²SCAN single point with band energies (16 atoms, 108 k-points, bands at 4 k-points): 22 s on 4 vCPUs (Intel Xeon Platinum 8259CL).", "Our DFT code, r²SCAN DFPT Γ-point phonons, permittivity and Born charges with their ground state (16 atoms, 63 k-points, 63-point k-mesh for the density and further k-points of its own for the field's response): 81 s on 4 vCPUs (Intel Xeon 6975P-C).", "pydefect, finite-size charge corrections, 96 runs: 1 to 3 s each on 4 vCPUs (AMD EPYC), summing to 2.9 min.", "Its runs, timed or not, include those on the perfect crystal, and the semilocal search for the defect's structures."]}}